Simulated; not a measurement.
{"formula": "CsAg2GaF6", "space_group": "R-3", "property": "orbital make-up of the electronic states", "method": {"name": "r²SCAN, with Löwdin's projections of the states", "program": "our DFT code", "known_error": "In our tests on 61 crystals, our DFT code and VASP agreed within 0.05 eV on a centre and 1 point on a share nine times in ten, but another choice of orbitals often changes a share by 10 to 60% of itself, and typically moves a centre by 0.1 eV, or by 0.3 for an early metal's d and 0.7 for a metal's p."}, "notes": ["Our DFT code projects the states on free atoms' orbitals, made orthogonal by Löwdin's method, and our own script averages over energy, so counts and shares are approximate.", "A shell's centre is the mean energy of the middle 80% of its filled states, over all its element's atoms, and its marks are the means around their 10% and 90% points. Its count includes its share of the bonds, so a formally empty shell has one too.", "What a shell has below the lowest energy that is counted, as in the 2s bands of N, O and F, is left out, so its count can be short.", "Energies are from the valence-band top, and states are counted down to −12 eV, or −17 for Cs 5p and Ga 4s. A shell may have gaps between its marks, so its centre is a mean and needn't be a level. Weight in a distant band can pull a mark far out, and the centre too.", "The shares of the highest filled and the lowest empty state are means over any states that are degenerate with them. Those within 0.3 eV can differ, since a flatter band nearby can outweigh that state.", "The empty d shell of Cs isn't projected on, so the other atoms' shares take in part of that weight.", "These states are calculated without spin–orbit coupling, which would split Cs 5p.", "The remaining notes are on the crystal's structure and ground state.", "r²SCAN puts Cu's and Ag's filled d levels too high, so such a compound's gap is typically 1 to 2 eV too narrow, and can close."], "caution": "Some of these results are doubtful; see the notes after them.", "structure": {"cell": {"a": 6.321, "c": 14.742}, "sites": [["Cs", "3a", 0, 0, 0], ["Ag", "6c", 0, 0, 0.2798], ["Ga", "3b", 0, 0, 0.5], ["F", "18f", 0.0464, 0.2632, 0.4244]], "relaxed_in": "r²SCAN", "starting_structure": "a calculated one from the Alexandria database"}, "values": {"filled_shells": {"Cs 5p": {"electrons_per_atom": 5.9, "centre_eV": -6.32, "lower_mark_eV": -6.6, "upper_mark_eV": -4.8}, "Ag 4d": {"electrons_per_atom": 10.0, "centre_eV": -0.6, "lower_mark_eV": -2.3, "upper_mark_eV": -0.1}, "Ga 4s": {"electrons_per_atom": 0.4, "centre_eV": -6.57, "lower_mark_eV": -6.9, "upper_mark_eV": -5.3}, "Ga 4p": {"electrons_per_atom": 0.6, "centre_eV": -4.65, "lower_mark_eV": -5.2, "upper_mark_eV": -2.9}, "F 2p": {"electrons_per_atom": 5.7, "centre_eV": -3.29, "lower_mark_eV": -5.2, "upper_mark_eV": -1.8}}, "shares_within_0.3_eV_of_the_valence_band_top_percent": {"Ag 4d": 80, "F 2p": 19, "the rest": 1}, "shares_within_0.3_eV_of_the_conduction_band_bottom_percent": {"Ga 4s": 4, "F 2p": 3, "the rest": 92}, "shares_of_the_highest_filled_state_percent": {"Ag 4d": 76, "F 2p": 24, "the rest": 1}, "shares_of_the_lowest_empty_state_percent": {"Ga 4s": 4, "F 2p": 1, "the rest": 94}}, "ground_state": {"method": "r²SCAN", "program": "our DFT code", "energy_above_hull_meV_per_atom": 47, "magnetic_order": "none"}, "notes_on_the_results": {"notes": ["The highest energy at which Cs 5p holds most of the states is −5.87 eV, and the next band begins 0.80 eV above that.", "The rest of the states lies in shells that aren't named, such as most elements' outer s, or in no orbital, as between the atoms. At the conduction-band bottom it is so large that the named shells are a poor description. Most metals' empty p shells aren't projected on, so their neighbours' counts and shares take in part of that weight."]}, "run_times": {"this_property": ["Our DFT code, r²SCAN single point with density of states (10 atoms, 5×5×5 k-mesh, 11×11×11 k-mesh for the density of states): 19 s on 16 vCPUs (Intel Xeon)."]}}